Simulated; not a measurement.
{"formula": "BaRhPdAs2", "space_group": "I-4m2", "property": "optical response and colour of a metal", "method": {"name": "r²SCAN", "program": "dft", "known_error": "In our tests on 21 metals, its reflectance near 633 nm missed the measured one by 4 percentage points in the median, but by 19 to 28 in copper, TiN and AuAl₂, and in an earlier test by 38 in VN."}, "notes": ["The spectrum is that of independent particles, without local fields or spin–orbit coupling. The free electrons' damping isn't calculated, but taken as 0.1 eV. The transitions between bands are smeared by 0.1 eV, and their lifetimes, which would smooth peaks and dips, are left out.", "A reflectance is a flat surface's at normal incidence, and the colour is that of its mirror reflection in daylight. They and ε are means over polarisations. The film is free-standing and has that mean ε, and the sunlight is AM1.5G. The sphere is far smaller than the wavelength, and a value for a range is a mean over photon energy. The dip is the lowest clear local minimum from 390 to 750 nm, and its place is only rough.", "The lowest plasmon is taken as the first energy at which ε₁ rises through zero with an ε₂ under 2, or under 5 if that zero is sharp. The strongest peak of energy loss can lie far higher. Over 8 eV ε₁ often grazes zero, so the plasmon can be many eV wide, and another zero could have counted. Its energy hasn't been tested against measurement."], "values": {"unscreened_plasma_energy_of_free_electrons_eV": 4.31, "least_unscreened_plasma_energy_over_polarisations_eV": 2.75, "polarisation_of_plasmon_and_onset": "across c", "lowest_plasmon_eV": 11.47, "interband_onset_eV": null, "reflectance_percent": {"450 nm": 30, "550 nm": 32, "633 nm": 39, "650 nm": 42}, "permittivity_at_633_nm": {"ε1": -0.72, "ε2": 6.9}, "dip_in_reflectance": {"wavelength_nm": 430, "reflectance_percent": 29}, "interband_ε2": {"0.5 eV": 36, "0.75 eV": 30, "1 eV": 17, "1.25 eV": 9.8, "1.5 eV": 6.5, "2 eV": 6.4, "3 eV": 7.0, "5 eV": 6.9}, "plasmonic_quality_−ε1/ε2_at_633_nm": 0.1, "colour_CIELAB": {"L*": 64, "a*": 3, "b*": 4, "C*": 5}, "sunlight_absorbed_by_an_opaque_piece_percent": 49, "daylight_through_a_10_nm_film_percent": 51, "width_of_hyperbolic_range_eV": 0.0, "absorption_of_a_small_sphere_in_water_um2_per_um3": {"400 to 700 nm": 22, "700 to 1350 nm": 12}, "mean_interband_ε2_from_800_to_2500_nm": 18}, "structure": {"cell": {"a": 4.267, "c": 12.208}, "sites": [["Ba", "2a", 0, 0, 0], ["Rh", "2c", 0, 0.5, 0.25], ["Pd", "2d", 0, 0.5, 0.75], ["As", "4e", 0, 0, 0.3528]], "relaxed_in": "r²SCAN", "starting_structure": "a calculated one from the Alexandria database"}, "ground_state": {"method": "r²SCAN", "program": "dft", "energy_above_hull_meV_per_atom": 61, "magnetic_order": "none"}, "notes_on_the_results": {"notes": ["The free electrons' plasma energy is 4.31 eV (4.9 across c and 2.7 along c). The plasmon is given for light polarised across c, where the crystal conducts best. That polarisation's ε₁ first rises through zero at 1.65 eV, but with an ε₂ of 6.7 that is too damped to count as a plasmon. The lowest zero that is sharp, or has little loss, is the plasmon at 11.47 eV.", "For light polarised across c, the ε₂ of the transitions between bands is already over 1 at 0.3 eV, the lowest energy that is looked at, so no onset is given. A clear window, in which it stays under 1 just above the plasmon, is looked for only where the plasmon lies under 5 eV.", "At 633 nm, depending on the polarisation, it reflects 37% across c and 43% along c, a contrast of 6 points.", "Between 0.5 and 5 eV, a small sphere of it in water absorbs with its most prominent peak at 1.54 eV, where its cross-section for each volume is 25 μm² per μm³ and ε is −3.2 + 5.5i for the polarisation that absorbs most. By 5 eV that cross-section has risen further, to 49. The sphere's plasmon needs ε₁ near −3.5 and a small ε₂.", "From 5.82 eV to 6.50 eV, ε₁ is negative for one polarisation and positive for another, and that is the widest of several such stretches. But to count as hyperbolic it has to be larger in size than ε₂ in both, and no such range is 0.05 eV wide. Within that stretch it comes nearest at 6.20 eV, where ε is 0.74 + 4.8i across c and −1.1 + 5.2i along c."]}, "run_times": {"this_property": ["r²SCAN single point with independent-particle optics (5 atoms, 576 k-points, 87 bands, k·p interpolation between the k-points): 75 s on 4 vCPUs (AMD EPYC)."]}}